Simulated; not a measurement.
{"material": "amorphous SiO₂/largely crystalline HfO₂ with an oxide layer of 75% Tb and 25% Ca", "family": "dipole layers between amorphous silica and largely crystalline hafnia", "design": {"dopant": "Tb", "codopant": "Ca", "share": 25}, "added_cations_1e14_per_cm2": {"Ca": 1.81, "Tb": 5.44}, "method": "Learned potentials made this structure. NEP89 quenched the two films, and PET-MAD relaxed them, and then, with every mass set to 25 u, melted the middle of the stack at 5000 K, held it at 3200 K for 4.5 ps, cooled it to 1400 K in 9 ps and then to 100 K, and relaxed it. r²SCAN in our DFT code at 500 eV (PAW, Γ point, dipole correction) then relaxed it for up to 12 steps, towards 0.12 eV/Å. Atoms tagged 0 stayed where the potentials put them, and those tagged 2 moved as one body. The undoped stacks' and crystalline oxides' values were calculated beforehand in our DFT code, with the same PAW files. A threshold shift is the vacuum step of a blank, which is the same stack with a layer of HfO₂, less this stack's. The learned potential is poor for open 4f shells, so it melted Y in place of Tb, and only the DFT relaxation tells the two apart. There Tb is trivalent, with its 4f electrons held in the core, so their levels are left out of the gap.", "check_against_measurements": "This method missed its check: for six elements, differences between mean shifts were 0.32 V off, where 0.25 was allowed and predicting no change gives 0.44. That supports a large change's direction, and not its size. The other quantities are unchecked. No measured shift was compared for Ca. No measured shift was compared for Tb.", "limits": "There is no silicon channel, gate metal or fixed charge, and the layer was put at the interface by hand. The potentials have no explicit long-range electrostatics. PET-MAD's energies favour large dipoles more than r²SCAN's do, so it probably exaggerates differences between layers. The slab's free faces can set its gap. The melt's height is fixed by an assumed volume for each oxide, which the added thickness mostly repeats.", "note": "This is one small glass. Its step scatters from glass to glass by 0.6 to 1.2 V, depending on the layer, so only the mean of many is a prediction. A state's shares are as our DFT code divides it among the atoms, and another division would give other shares.", "caution": "Some of these results are doubtful; see the notes after them.", "zero_of_the_shifts": "The blank only adds HfO₂ to HfO₂, which should shift nothing, yet its vacuum step lies 0.26 ± 0.05 V from that of the stack with no layer, for an unknown cause. So the zero of these shifts is unsure by about that much, and those from the blank were mostly more negative than the measured ones.", "threshold_shift_of_all_cells_V": {"mean": -0.544, "standard_error": 0.074, "cells": 127, "mean_from_the_stack_with_no_layer": -0.282}, "r2SCAN": {"vacuum_step_hafnia_less_silica_eV": -0.493, "slab_gap_eV": 4.251, "highest_filled_state_shares": {"O": 0.95, "Si": 0.0, "Hf": 0.05, "Tb": 0.0, "Ca": 0.0}, "lowest_empty_state_shares": {"O": 0.54, "Si": 0.05, "Hf": 0.27, "Tb": 0.13, "Ca": 0.01}, "threshold_shift_V": -0.483, "largest_force_left_eV_per_angstrom": 0.099, "dopants": {"Ca": {"effective_coordination_number": 5.45, "oxygen_bond_angstrom": 2.371, "share_of_its_oxygens_on_Si": 0.5, "share_of_its_oxygens_on_Hf": 0.6}, "Tb": {"effective_coordination_number": 5.28, "oxygen_bond_angstrom": 2.273, "share_of_its_oxygens_on_Si": 0.34, "share_of_its_oxygens_on_Hf": 0.79}}, "Si_O_Si_bridges": 41, "oxygens_on_one_Si": 14, "O_O_bonds": 0}, "structure_from_the_learned_potentials": {"cell_angstrom": [10.5, 10.5, 29.0], "elements": "O O O O O O Si O Si Si Si O O O O O Si Si Si O O O O O O Si Si Si O O O Si O O O O Si O O O O Si O O O O Si Si O O Si Si O O Si O O O O O Si Si Si Si O O O Si O O O Si O O Hf O O Hf O Hf O O O Hf O Hf O O O O Hf O Hf Hf Hf Hf O O O O O O Hf O O O Hf O Hf O O O O Hf O O Hf Hf O O O Hf O O Hf O Hf O O O Hf Hf O O O Hf Hf O O O O Hf O O O O Tb O Ca Tb Ca Tb O Tb O O Tb O O O O O Tb", "tags": "1011100110110100010100100110001000010111100100001000111100111110010101012111221222212211122121112112112221111211222212122112211221112212211122211111111111111111111", "positions_angstrom": [[7.825, 2.748, 9.572], [5.072, 6.774, 6.433], [5.338, 6.389, 10.016], [7.502, 4.459, 11.445], [2.775, 8.553, 10.729], [7.881, 7.636, 6.096], [1.552, 8.604, 6.438], [6.311, 8.663, 10.652], [4.378, 5.15, 9.682], [4.148, 9.952, 6.271], [7.602, 0.811, 11.709], [3.158, 5.036, 10.754], [2.979, 3.093, 6.34], [1.646, 3.499, 12.491], [3.766, 5.393, 8.163], [9.77, 1.144, 8.528], [4.413, 2.364, 6.572], [6.222, 8.745, 12.255], [8.202, 1.289, 8.932], [5.361, 3.851, 9.929], [1.189, 4.68, 7.922], [5.832, 3.13, 6.264], [2.565, 10.45, 12.667], [2.469, 7.542, 7.303], [9.342, 5.638, 5.375], [6.39, 10.295, 16.482], [3.434, 9.856, 11.458], [9.357, 4.074, 5.822], [6.7, 7.83, 8.288], [0.802, 9.751, 7.302], [1.039, 6.888, 9.642], [0.252, 5.694, 8.783], [4.373, 0.968, 5.724], [9.897, 6.681, 7.783], [2.63, 5.498, 5.84], [0.327, 8.38, 11.815], [3.447, 0.871, 8.725], [6.454, 2.001, 11.61], [0.672, 9.773, 9.833], [4.673, 9.309, 12.455], [9.334, 5.773, 12.523], [7.42, 2.819, 6.544], [1.883, 1.278, 8.542], [6.622, 5.855, 16.032], [0.444, 3.66, 5.734], [4.423, 2.023, 8.16], [1.805, 4.212, 6.465], [0.62, 0.262, 8.541], [7.116, 10.061, 12.634], [3.784, 10.035, 7.864], [9.432, 7.019, 6.243], [6.34, 7.835, 6.71], [2.372, 0.548, 15.453], [9.852, 4.94, 9.921], [6.614, 7.346, 9.804], [1.739, 5.872, 13.099], [8.34, 2.939, 5.136], [7.462, 1.465, 7.477], [6.483, 7.38, 13.005], [3.76, 0.466, 10.289], [3.824, 4.48, 14.849], [8.779, 5.48, 11.042], [2.653, 4.772, 12.278], [3.541, 6.37, 6.888], [8.438, 3.956, 7.22], [7.873, 0.276, 10.147], [2.795, 9.296, 5.566], [6.717, 3.28, 10.619], [5.598, 9.187, 6.146], [8.922, 1.36, 12.432], [0.24, 7.899, 5.699], [1.173, 8.271, 10.48], [7.748, 3.183, 21.846], [10.318, 1.226, 16.527], [2.616, 6.847, 19.777], [8.834, 4.913, 20.19], [7.748, 10.184, 21.847], [3.91, 1.429, 22.343], [1.064, 6.435, 18.342], [1.244, 6.678, 23.439], [7.792, 1.431, 23.804], [10.276, 6.68, 22.045], [10.276, 3.18, 22.047], [7.65, 3.131, 19.671], [2.539, 4.929, 23.815], [1.245, 3.178, 23.439], [7.205, 9.764, 17.844], [9.975, 10.263, 18.863], [3.653, 6.593, 17.989], [7.792, 4.931, 23.802], [6.499, 3.178, 23.433], [3.829, 8.373, 20.201], [9.162, 4.929, 22.331], [2.794, 3.156, 19.621], [5.222, 5.36, 17.452], [7.988, 10.393, 19.635], [0.098, 1.429, 23.859], [2.031, 8.345, 15.093], [1.998, 1.378, 18.305], [5.352, 1.428, 23.864], [9.155, 1.596, 20.205], [6.353, 8.891, 15.618], [1.245, 10.178, 23.439], [0.098, 4.93, 23.861], [2.498, 6.682, 21.857], [6.704, 1.406, 19.512], [10.445, 1.742, 18.448], [6.333, 7.062, 18.234], [2.183, 6.94, 16.565], [10.274, 10.178, 22.048], [1.166, 8.325, 20.127], [0.894, 3.555, 18.932], [5.023, 10.179, 22.052], [6.499, 6.678, 23.432], [2.539, 1.432, 23.816], [5.352, 8.428, 23.864], [0.763, 4.312, 14.169], [9.162, 1.429, 22.331], [8.624, 8.342, 20.062], [2.497, 3.183, 21.856], [7.749, 6.682, 21.846], [7.663, 7.617, 16.543], [3.941, 3.638, 18.062], [2.54, 8.431, 23.813], [3.911, 8.428, 22.342], [8.88, 3.072, 18.045], [7.571, 6.45, 19.682], [5.352, 4.928, 23.864], [7.791, 8.43, 23.801], [9.717, 8.636, 16.711], [10.318, 8.212, 18.639], [0.742, 9.963, 16.028], [0.098, 8.427, 23.861], [5.023, 3.178, 22.052], [6.45, 4.669, 19.045], [6.499, 10.177, 23.433], [9.162, 8.428, 22.331], [2.437, 3.603, 15.155], [1.72, 8.852, 17.621], [4.799, 0.206, 16.517], [5.023, 6.678, 22.05], [3.91, 4.928, 22.343], [2.497, 10.185, 21.857], [3.425, 5.003, 20.271], [7.185, 0.978, 15.763], [8.657, 6.962, 14.954], [8.947, 1.428, 14.752], [4.028, 4.593, 13.222], [0.034, 7.523, 13.773], [3.554, 2.035, 16.581], [0.366, 0.142, 12.22], [3.7, 9.667, 14.593], [0.767, 5.68, 15.786], [10.136, 4.881, 17.656], [8.888, 6.633, 18.12], [4.975, 3.695, 15.654], [7.434, 5.668, 13.905], [10.253, 10.096, 14.316], [3.727, 5.926, 15.603], [3.645, 1.458, 20.273], [8.013, 6.706, 10.289], [9.534, 3.568, 14.684], [2.565, 10.072, 19.609]]}, "structure_after_r2SCAN": {"cell_angstrom": [10.5, 10.5, 29.0], "elements": "O O O O O O Si O Si Si Si O O O O O Si Si Si O O O O O O Si Si Si O O O Si O O O O Si O O O O Si O O O O Si Si O O Si Si O O Si O O O O O Si Si Si Si O O O Si O O O Si O O Hf O O Hf O Hf O O O Hf O Hf O O O O Hf O Hf Hf Hf Hf O O O O O O Hf O O O Hf O Hf O O O O Hf O O Hf Hf O O O Hf O O Hf O Hf O O O Hf Hf O O O Hf Hf O O O O Hf O O O O Tb O Ca Tb Ca Tb O Tb O O Tb O O O O O Tb", "tags": "1011100110110100010100100110001000010111100100001000111100111110010101012111221222212211122121112112112221111211222212122112211221112212211122211111111111111111111", "positions_angstrom": [[7.842, 2.744, 9.574], [5.072, 6.774, 6.433], [5.284, 6.405, 10.038], [7.476, 4.454, 11.431], [2.716, 8.544, 10.742], [7.881, 7.636, 6.096], [1.552, 8.604, 6.438], [6.244, 8.666, 10.672], [4.367, 5.143, 9.656], [4.148, 9.952, 6.271], [7.508, 0.823, 11.582], [3.074, 4.934, 10.594], [2.979, 3.093, 6.34], [1.313, 3.6, 12.249], [3.766, 5.393, 8.163], [9.77, 1.144, 8.528], [4.413, 2.364, 6.572], [6.171, 8.783, 12.284], [8.202, 1.289, 8.932], [5.388, 3.878, 9.849], [1.189, 4.68, 7.922], [5.832, 3.13, 6.264], [2.502, 10.542, 12.536], [2.469, 7.542, 7.303], [9.342, 5.638, 5.375], [5.949, 10.569, 16.203], [3.407, 9.853, 11.415], [9.357, 4.074, 5.822], [6.7, 7.83, 8.288], [0.802, 9.751, 7.302], [0.982, 6.9, 9.672], [0.252, 5.694, 8.783], [4.373, 0.968, 5.724], [9.897, 6.681, 7.783], [2.63, 5.498, 5.84], [0.217, 8.458, 11.842], [3.447, 0.871, 8.725], [6.342, 1.999, 11.522], [0.653, 9.782, 9.832], [4.61, 9.318, 12.457], [9.319, 5.787, 12.486], [7.42, 2.819, 6.544], [1.883, 1.278, 8.542], [6.001, 6.094, 15.755], [0.444, 3.66, 5.734], [4.423, 2.023, 8.16], [1.805, 4.212, 6.465], [0.62, 0.262, 8.541], [7.079, 10.121, 12.584], [3.784, 10.035, 7.864], [9.432, 7.019, 6.243], [6.34, 7.835, 6.71], [1.981, 0.792, 15.185], [9.81, 4.943, 9.898], [6.56, 7.364, 9.812], [1.607, 5.982, 12.776], [8.34, 2.939, 5.136], [7.462, 1.465, 7.477], [6.59, 7.449, 13.021], [3.798, 0.445, 10.26], [3.365, 4.67, 14.661], [8.733, 5.489, 11.006], [2.443, 4.779, 12.078], [3.541, 6.37, 6.888], [8.438, 3.956, 7.22], [7.761, 0.231, 10.052], [2.795, 9.296, 5.566], [6.699, 3.285, 10.578], [5.598, 9.187, 6.146], [8.833, 1.493, 12.171], [0.24, 7.899, 5.699], [1.101, 8.278, 10.539], [7.088, 3.54, 21.543], [9.858, 1.568, 16.202], [1.971, 7.195, 19.467], [8.186, 5.251, 19.922], [7.088, 10.541, 21.544], [3.25, 1.786, 22.04], [0.452, 6.765, 17.924], [0.584, 7.035, 23.136], [7.132, 1.788, 23.5], [9.616, 7.037, 21.742], [9.616, 3.537, 21.744], [7.068, 3.471, 19.343], [1.879, 5.286, 23.512], [0.585, 3.535, 23.136], [6.744, 9.984, 17.53], [9.403, 10.61, 18.496], [3.097, 6.911, 17.729], [7.132, 5.288, 23.499], [5.839, 3.535, 23.13], [3.187, 8.708, 19.901], [8.502, 5.286, 22.028], [2.113, 3.525, 19.33], [4.591, 5.609, 17.211], [7.441, 10.724, 19.327], [-0.562, 1.786, 23.556], [1.6, 8.632, 14.878], [1.384, 1.728, 17.999], [4.692, 1.785, 23.561], [8.579, 1.958, 19.877], [5.814, 9.164, 15.315], [0.585, 10.535, 23.136], [-0.562, 5.287, 23.558], [1.838, 7.039, 21.554], [6.157, 1.723, 19.124], [9.833, 2.162, 18.103], [5.744, 7.372, 17.92], [1.69, 7.21, 16.278], [9.614, 10.535, 21.745], [0.505, 8.622, 19.824], [0.275, 3.951, 18.497], [4.363, 10.536, 21.748], [5.839, 7.034, 23.129], [1.879, 1.789, 23.513], [4.692, 8.784, 23.561], [0.298, 4.649, 13.729], [8.502, 1.786, 22.028], [8.021, 8.691, 19.774], [1.837, 3.54, 21.553], [7.089, 7.039, 21.543], [7.014, 7.779, 16.311], [3.317, 3.997, 17.829], [1.88, 8.788, 23.51], [3.251, 8.785, 22.039], [8.268, 3.466, 17.68], [6.965, 6.774, 19.424], [4.692, 5.285, 23.561], [7.131, 8.787, 23.498], [9.314, 8.865, 16.313], [9.711, 8.545, 18.304], [0.358, 10.306, 15.839], [-0.562, 8.784, 23.558], [4.363, 3.535, 21.748], [5.838, 4.997, 18.789], [5.839, 10.534, 23.13], [8.502, 8.785, 22.028], [1.961, 3.841, 14.897], [1.242, 9.183, 17.396], [4.382, 0.511, 16.329], [4.363, 7.035, 21.747], [3.25, 5.285, 22.04], [1.837, 10.542, 21.554], [2.755, 5.359, 19.977], [6.759, 1.206, 15.437], [8.352, 6.699, 15.176], [8.554, 1.679, 14.459], [3.771, 4.606, 13.074], [-0.579, 7.91, 13.848], [3.032, 2.301, 16.382], [0.307, 0.295, 12.13], [3.41, 9.834, 14.5], [0.383, 5.988, 15.311], [9.478, 5.298, 17.011], [8.281, 6.981, 17.876], [4.493, 3.929, 15.553], [7.19, 5.501, 13.924], [9.894, 10.339, 14.097], [3.244, 6.144, 15.361], [3.001, 1.831, 19.966], [7.961, 6.716, 10.287], [9.011, 3.915, 14.465], [1.917, 10.422, 19.324]]}, "notes_on_the_results": {"known_limit": "Where our DFT code holds a lanthanide's 4f shell in the core, it uses pslibrary's PAW files with an added f projector. That projector was set by agreement with VASP, so a repeat in VASP isn't wholly independent. "}, "run_times": ["melt and quench of 2 cells with the learned potential PET-MAD, 64 runs (163 atoms): 2,043 to 5,479 s each on 4 vCPUs (AMD EPYC, Intel Xeon).", "r²SCAN relaxation in our DFT code, 127 runs (163 atoms): 131 to 1,026 s each on 16 vCPUs (AMD EPYC, Intel Xeon).", "HSE06 single point in our DFT code, 4 runs (163 atoms): 568 to 912 s each on 16 vCPUs (AMD EPYC, Intel Xeon)."]}